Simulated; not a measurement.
{"formula": "SrCaYBiO6", "space_group": "P-4n2", "property": "Bader charges", "method": {"name": "r²SCAN, with Bader's analysis of the density", "program": "our DFT code", "known_error": "In our tests on over 100 crystals, our DFT code's and VASP's mean charges of an element differed by 0.01 e in the median, and by about 0.3 e at most, in perchlorates, where our DFT code's match a calculation with all the electrons."}, "notes": ["A Bader charge is not an oxidation state: in a salt it's usually smaller, and in an alloy it also counts how the atoms share the space.", "Our own script averages the atoms' charges, and gives any maximum of the density on a bond between two like atoms of a non-metal or metalloid to those atoms.", "The values leave out spin–orbit coupling.", "The remaining notes are on the crystal's structure and ground state.", "The gap in r²SCAN is typically 20 to 30% too narrow, by our tests."], "values": {"mean_charges_e": {"Sr": 1.64, "Ca": 1.64, "Y": 2.21, "Bi": 2.63, "O": -1.35}, "mean_basin_volumes_Å3": {"Sr": 17.4, "Ca": 13.4, "Y": 11.8, "Bi": 12.0, "O": 15.1}}, "structure": {"cell": {"a": 5.843, "c": 8.511}, "sites": [["Sr", "2c", 0, 0.5, 0.25], ["Ca", "2d", 0, 0.5, 0.75], ["Y", "2a", 0, 0, 0], ["Bi", "2b", 0, 0, 0.5], ["O", "4e", 0, 0, 0.256], ["O", "8i", 0.1659, 0.3162, 0.5116]], "relaxed_in": "r²SCAN", "starting_structure": "a calculated one from the Materials Project"}, "ground_state": {"method": "r²SCAN", "program": "our DFT code", "energy_above_hull_meV_per_atom": 70, "magnetic_order": "none"}, "notes_on_the_results": {"notes": ["The remaining notes are on the crystal's structure and ground state.", "Another structure of this formula, one from the Materials Project in space group P-1, lies 67 meV per atom below the crystal."]}, "run_times": {"this_property": ["Our DFT code, r²SCAN single point with Bader charges (20 atoms, 150 k-points): 42 s on 4 vCPUs (Intel Xeon)."]}}